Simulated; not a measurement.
{"formula": "Cs2Rb3Br5", "space_group": "C2/m", "property": "point defect", "of": {"defect": "O on Br's site", "site": ["Br", "4i", 0.2076, 0, 0.3034]}, "method": {"name": "r²SCAN+rVV10 supercell at one k-point, searched from several starting structures in PBEsol, corrected for its size, and set against HSE06's band edges", "program": "VASP 6.6.1, with our DFT code for the band edges and the permittivity, and pydefect 0.10.1 for the correction", "known_error": "Twenty-four acceptors' levels were 0.26 eV from measured ones on average, and mostly too deep; formation energies were 0.5 eV off for Schottky and Frenkel pairs, nearly all in halides, and a like calculation of neutral oxygen vacancies was 0.8 eV off."}, "notes": ["Charges from +3 to −1 were calculated, in a supercell of 50 atoms whose images lie 12.7 Å apart. There, at one mean-value k-point, away from Γ, VASP relaxed 23 defect structures with PBEsol, and then, with r²SCAN+rVV10, the best at each charge that the defect held. A relaxation stops, often at its first step in the second functional, once it is predicted to gain under 4 meV more in the first or 8 meV in the second, and that gain is counted. One that runs out of steps may have up to 50 meV left. The size correction (after Kumagai and Oba) uses a static permittivity of 4.7 to 5.9 by axis. Of three sites it is on the one that is lowest at a charge of −1, by 0.25 and 0.39 eV in PBEsol. Its other charges were started only there, and on another site its levels may differ.", "The remaining notes are on the crystal's structure and ground state.", "The gap of a halide in r²SCAN+rVV10 is typically 25 to 35% too narrow, by our tests."], "caution": "Some of these results are doubtful; see the notes after them.", "values": {"host_band_gap_eV": 5.2, "stable_charges": [2, 1, 0, -1], "transition_levels": [{"charges": "+2/+1", "above_valence_band_eV": 0.03, "below_conduction_band_eV": 5.17}, {"charges": "+1/0", "above_valence_band_eV": 1.42, "below_conduction_band_eV": 3.78}, {"charges": "0/-1", "above_valence_band_eV": 3.25, "below_conduction_band_eV": 1.94}], "formation_energy_with_fermi_level_at_valence_band_top_eV": {"+2": -0.66, "+1": -0.63, "0": 0.79, "-1": 4.04}, "formation_energy_with_fermi_level_in_mid_gap_eV": 0.79, "growth_for_these_energies": {"favours_the_defect": "most", "chemical_potentials_from_elements_at_0_K_eV": {"O": -1.1, "Br": -2.7}, "in_equilibrium_with": ["the phases into which the crystal would decompose, in its place", "solid RbBr from the Materials Project", "solid Rb₂O₂ from the Materials Project"]}, "unpaired_electrons": {"+2": 1, "+1": 0, "0": 1, "-1": 0}, "capture_of_a_carrier": {"charge_before": -1, "captures": "hole", "zero_phonon_line_eV": 3.25, "relaxation_energy_eV": 1.03, "mean_phonon_energy_meV": 11, "huang_rhys_factor": 97.1, "classical_barrier_to_nonradiative_capture_eV": 1.2, "emission_peak_if_radiative_eV": 2.23, "emission_width_at_300_K_eV": 0.55}}, "structure": {"cell": {"a": 17.857, "b": 4.737, "c": 12.73, "beta": 126.7}, "sites": [["Cs", "4i", 0.17, 0, 0.7689], ["Rb", "2a", 0, 0, 0], ["Rb", "4i", 0.3864, 0, 0.6265], ["Br", "2d", 0, 0.5, 0.5], ["Br", "4i", 0.2076, 0, 0.3034], ["Br", "4i", 0.4027, 0, 0.0834]], "relaxed_in": "r²SCAN+rVV10", "starting_structure": "a calculated one from the Alexandria database"}, "ground_state": {"method": "r²SCAN+rVV10", "program": "our DFT code", "energy_above_hull_meV_per_atom": 54, "magnetic_order": "none"}, "notes_on_the_results": {"notes": ["Aligned by the mean electrostatic potential, HSE06's valence-band top lies 0.46 eV below r²SCAN+rVV10's, and its conduction-band bottom 0.26 eV above r²SCAN+rVV10's, whose gap is 4.48 eV with the supercell's settings. Unless it is said below, a deep level stays put while those edges move, so its depth changes by that edge's shift.", "At a charge of −1, it has 4 Rb at 2.81 to 2.92 Å and 2 Cs at 2.99 Å, where Br had 4 Rb at 3.32 to 3.40 Å and 2 Cs at 3.69 Å, and 2 Cs atoms have moved 0.7 to 0.8 Å towards the defect's site. At a charge of 0, with one unpaired electron and 93% of the atoms' spin on one O, it has 4 Rb at 2.63 to 3.10 Å, where Br had 4 Rb at 3.32 to 3.40 Å and 2 Cs at 3.69 Å (of which 2 Cs are now 4.23 to 4.38 Å away), and lies 0.7 Å off the site. At a charge of +1, it has 1 Br at 1.83 Å, 1 Rb at 2.80 Å and 2 Cs at 3.00 Å, where Br had 4 Rb at 3.32 to 3.40 Å and 2 Cs at 3.69 Å (of which 3 Rb are now 5.28 to 5.92 Å away), and lies 2.5 Å off the site. At a charge of +2, with one unpaired electron and 74% of the atoms' spin on one O and one Br, it has 1 Br at 1.79 Å, 1 Rb at 2.89 Å and 2 Cs at 3.21 Å, where Br had 4 Rb at 3.32 to 3.40 Å and 2 Cs at 3.69 Å (of which 3 Rb are now 5.61 to 6.35 Å away), and lies 2.9 Å off the site, and one Br atom has moved 0.7 Å away from the defect's site.", "These energies put the crystal 54 meV per atom above its competing phases of other formulas, so it is taken as level with them, which narrows the chemical potentials' range or fixes them.", "At a charge of −1 the defect can capture a hole from the valence-band top, which frees 3.25 eV. The atoms then move, by 15.4 amu^½ Å in mass-weighted distance, and give 1.03 eV to phonons, so the emission peaks at 2.23 eV. Of that relaxation, 0.33 eV is the correction for the cell's size, mostly for the ions' polarisation beyond it. The motion and its forces are only those within the cell. By the forces that set off that motion, the phonons' mean energy is 11 meV, and so the Huang–Rhys factor is 97. That makes the band 0.25 eV wide at half its height in the cold, and 0.55 eV at 300 K. The two states' parabolas cross 1.2 eV up, which is the classical barrier to capture without light. Any error in HSE06's gap passes into these energies. Stiff modes rule the phonons' mean energy, so the Huang–Rhys factor is a lower bound. The hole is taken from its band's edge, though by this method it first traps itself in this crystal, by 0.93 eV, which would lower the zero-phonon line by as much. In our tests in GaN, this method's emission peaks were 0.15 to 0.9 eV too low.", "At a charge of +2 at least one starting structure didn't settle, or rearranged the whole cell, and is left out. That near the valence-band top, and at so high a charge, (+2/+1) may not lie in the gap at all, given the error of the correction for the cell's size.", "With the Fermi level at the valence-band top, the formation energy is 1.07 eV at a charge of +3. By these runs that charge is never stable, and in a larger cell the defect may not keep it.", "Br₂ and O₂ are taken as no richer than at 1000 K and 1 bar, and all else is at 0 K. With the Fermi level less than 0.63 eV above the valence-band top, or less than 1.16 eV below the conduction-band bottom, its energy is below zero, so it would form until it had pushed the Fermi level back. No growth is in equilibrium with so unstable a crystal. Its own atoms' chemical potentials are on average 0.05 eV higher than those that are used, and one element's may be many times that, which would shift the formation energies, but not the levels.", "The level (+2/+1) lies inside r²SCAN's own valence band, and would leave the gap if it moved with that edge to HSE06's. By this method, the last hole at a charge of +2 is bound hardly more deeply, if at all, than one that traps itself in the perfect crystal, which gains 0.93 eV with its self-interaction avoided. So it may belong or pass to the host, and that charge may not be stable. At a charge of +1 and +2 it has moved so far that it is really an interstitial beside a vacancy. Only the nearest neighbours are listed, so longer bonds may be left out. HSE06 often makes so wide a gap too narrow, by a few tenths of an eV or, in the widest, by over 2 eV, so levels may lie further from one edge or both than is given, and one just inside the true gap may be missed. The edges' error also passes into the formation energies of charged states, and of those with a shallow or localised carrier."]}, "run_times": {"this_property": ["Our DFT code, r²SCAN single point, 2 runs (10 atoms): 9 s (24 k-points) and 19 s (108 k-points) on 4 vCPUs (Intel Xeon).", "Our DFT code, r²SCAN single point with band energies (10 atoms, 24 k-points, bands at 74 k-points): 11 s on 16 vCPUs (Intel Xeon).", "Our DFT code, r²SCAN single point with band energies, 2 runs (10 atoms): 12 s (24 k-points, bands at 5 k-points) and 12 s (54 k-points, bands at 4 k-points) on 4 vCPUs (Intel Xeon).", "Our DFT code, HSE06 single point (10 atoms, 24 k-points): 62 s on 16 vCPUs (Intel Xeon).", "Our DFT code, r²SCAN DFPT Γ-point phonons, permittivity and Born charges with their ground state (10 atoms, 24 k-points, further k-points of its own for the field's response): 27 s on 16 vCPUs (Intel Xeon).", "pydefect, finite-size charge corrections, 25 runs: 2 to 3 s each on 4 vCPUs (AMD EPYC), summing to 61 s.", "Its runs, timed or not, include those on the perfect crystal, and any on an element, but not those behind its hull of competing phases."]}}